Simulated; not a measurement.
{"formula": "C9H14N2O2S", "space_group": "P-1", "property": "relaxed structure and formation energy", "method": {"name": "r²SCAN+rVV10", "program": "dft", "known_error": "On molecular and organic crystals with hydrogen in our tests, none with a Hubbard U, it put 14 formation energies 0.1 eV per atom below their measured enthalpies, and made volumes 5% too small, on average. Its competing phases and elements may have used any of our builds. Put on one zero, their energies agreed within 0.13 meV per atom in nine of ten, but about one magnetic run in fifty ended in another state."}, "notes": ["A learned potential took the relaxation's first steps, and DFT finished it. No distortion of lower symmetry was looked for, except any that an order of spins or orbitals brings, so the crystal may be unstable against one.", "The hull is built from a list of measured and predicted phases of these elements, in the same method. Most of those were relaxed by a learned potential and then loosely by DFT, which in a few left the potential's cell as it was.", "The formation energy leaves out zero-point energy, which matters with so much hydrogen, and in our tests those of compounds rich in N–H bonds lay 0.06 to 0.19 eV per atom below their measured enthalpies.", "The cohesive energy is relative to free atoms, and not to free molecules.", "An organic compound can lie far above the hull and still keep, since its bonds change only over high barriers.", "The groups are judged by their atoms' distances, and leave out bonds to metals.", "A label such as C1 counts that element's sites, in the structure's order.", "The formation energy is relative to graphite, H₂ molecules, O₂ molecules, N₂ molecules and orthorhombic S₈.", "Our list of phases has no other structure of this formula, so none was compared.", "In a crystal of molecules, the gap in r²SCAN+rVV10 was typically 35 to 45% narrower than by G₀W₀ in our tests."], "structure": {"cell": {"a": 7.228, "b": 7.491, "c": 10.176, "alpha": 87.11, "beta": 70.86, "gamma": 72.56}, "sites": [["C", "2i", 0.0572, 0.2837, 0.3964], ["C", "2i", 0.1028, 0.1019, 0.8418], ["C", "2i", 0.1401, 0.7219, 0.5663], ["C", "2i", 0.1699, 0.6055, 0.7881], ["C", "2i", 0.1685, 0.3198, 0.2486], ["C", "2i", 0.1808, 0.2497, 0.4874], ["C", "2i", 0.2274, 0.1468, 0.7011], ["C", "2i", 0.2662, 0.7711, 0.4296], ["C", "2i", 0.3252, 0.1425, 0.1658], ["H", "2i", 0.0326, 0.7802, 0.1096], ["H", "2i", 0.0532, 0.9799, 0.8349], ["H", "2i", 0.0811, 0.4541, 0.0818], ["H", "2i", 0.1781, 0.8941, 0.3914], ["H", "2i", 0.1968, 0.0699, 0.9098], ["H", "2i", 0.2509, 0.0371, 0.1604], ["H", "2i", 0.2509, 0.4206, 0.2493], ["H", "2i", 0.2851, 0.2632, 0.7089], ["H", "2i", 0.3179, 0.6569, 0.3508], ["H", "2i", 0.3582, 0.027, 0.6481], ["H", "2i", 0.3903, 0.6825, 0.6337], ["H", "2i", 0.4019, 0.1765, 0.0602], ["H", "2i", 0.4017, 0.7957, 0.4402], ["H", "2i", 0.4414, 0.0843, 0.2154], ["O", "2i", 0.0953, 0.198, 0.6156], ["O", "2i", 0.3554, 0.2646, 0.4494], ["N", "2i", 0.0201, 0.4048, 0.1768], ["N", "2i", 0.2436, 0.6762, 0.6615], ["S", "2i", 0.3225, 0.5313, 0.8869]], "relaxed_in": "r²SCAN+rVV10", "before_relaxation": {"source": "a measured one from the Crystallography Open Database", "space_group": "P-1", "cell": {"a": 7.293, "b": 7.815, "c": 10.218, "alpha": 87.06, "beta": 70.57, "gamma": 72.9}, "sites": [["C", "2i", 0.0647, 0.2848, 0.3962], ["C", "2i", 0.1056, 0.1008, 0.8388], ["C", "2i", 0.1311, 0.7199, 0.5655], ["C", "2i", 0.1611, 0.6066, 0.7864], ["C", "2i", 0.1749, 0.3207, 0.2481], ["C", "2i", 0.1892, 0.25, 0.4871], ["C", "2i", 0.2324, 0.1491, 0.7004], ["C", "2i", 0.2598, 0.7643, 0.4277], ["C", "2i", 0.3255, 0.1504, 0.1637], ["H", "2i", 0.0232, 0.7893, 0.1137], ["H", "2i", 0.0652, 0.9843, 0.8279], ["H", "2i", 0.0814, 0.4625, 0.0885], ["H", "2i", 0.1748, 0.888, 0.4016], ["H", "2i", 0.1924, 0.0656, 0.9062], ["H", "2i", 0.2485, 0.0561, 0.1603], ["H", "2i", 0.2643, 0.4125, 0.2439], ["H", "2i", 0.2783, 0.267, 0.7118], ["H", "2i", 0.2937, 0.6691, 0.3466], ["H", "2i", 0.3635, 0.0374, 0.6458], ["H", "2i", 0.3766, 0.687, 0.6329], ["H", "2i", 0.3943, 0.1868, 0.0621], ["H", "2i", 0.3956, 0.7826, 0.4322], ["H", "2i", 0.441, 0.0973, 0.2083], ["O", "2i", 0.1055, 0.1958, 0.6129], ["O", "2i", 0.3608, 0.2667, 0.4489], ["N", "2i", 0.0266, 0.4063, 0.1788], ["N", "2i", 0.2333, 0.6783, 0.6615], ["S", "2i", 0.3127, 0.5346, 0.8844]]}}, "values": {"formation_energy_eV_per_atom": -0.256, "energy_above_hull_meV_per_atom": 143, "cohesive_energy_eV_per_atom": 4.56, "band_gap_eV": 2.81, "gap_is_direct": false, "least_direct_gap_eV": 2.9, "density_g_per_cm3": 1.44, "volume_Å3_per_atom": 8.86, "magnetic_order": "none", "covalent_groups_of_non_metals_per_formula_unit": {"C9H14N2O2S": 1}, "dimensions_of_bonding": 0, "is_polar": false, "nearest_neighbours_Å": {"H–N": 1.02, "C–H": 1.09, "C–O": 1.23, "C–N": 1.33, "C–C": 1.36, "C–S": 1.69}, "neighbours": {"C1": "3 C (1 at 1.36, 1 at 1.45 and 1 at 1.51 Å)", "C2, C8 and C9": "3 H at 1.09 Å and 1 C at 1.49 to 1.53 Å", "C3": "2 C at 1.36 and 1.49 Å and 1 N at 1.38 Å", "C4": "2 N at 1.33 and 1.37 Å (116° apart) and 1 S at 1.69 Å", "C5": "1 H at 1.09 Å, 1 N at 1.47 Å and 2 C at 1.51 and 1.53 Å", "C6": "2 O at 1.23 and 1.34 Å and 1 C at 1.45 Å", "C7": "2 H at 1.09 Å (108° apart), 1 O at 1.45 Å and 1 C at 1.50 Å (O–C–C 108°)", "H1, H2, H4, H5, H6, H7, H8, H9, H10, H12, H13 and H14": "1 C at 1.09 Å", "H3": "1 N at 1.02 Å, facing 1 S at 2.35 Å (N–H···S 160°)", "H11": "1 N at 1.02 Å, facing 1 O at 1.91 Å (N–H···O 166°)", "O1": "2 C at 1.34 and 1.45 Å (116° apart)", "O2": "1 C at 1.23 Å", "N1 and N2": "1 H at 1.02 Å and 2 C at 1.33 to 1.47 Å (C–N–C 124 to 126°)", "S": "1 C at 1.69 Å"}, "lowest_mixture_of_other_formulas": [{"formula": "(NH4)2S", "space_group": "Fm-3m", "share_of_atoms": 0.393, "formation_energy_eV_per_atom": -0.377, "structure_is_from": "OQMD"}, {"formula": "C", "share_of_atoms": 0.304}, {"formula": "H2O", "space_group": "R-3", "share_of_atoms": 0.214, "formation_energy_eV_per_atom": -1.067, "structure_is_from": "the Materials Project"}, {"formula": "CH4", "space_group": "I-43m", "share_of_atoms": 0.089, "formation_energy_eV_per_atom": -0.258, "structure_is_from": "the Materials Project"}], "energy_above_that_mixture_meV_per_atom": 143}, "measured": ["Measured at 110 K: a = 7.293 Å, b = 7.815 Å, c = 10.218 Å, α = 87.06°, β = 70.57° and γ = 72.90° (Acta Crystallographica B, 2006; COD 2100523). The relaxed volume is 5.4% smaller. In the measured cell, the relaxed fractional coordinates put every atom but H within 0.09 Å of its measured place, and every H within 0.20 Å. A measured place of H is often rough, above all where it was found with X-rays, which hardly see H and put it too near the atom that it is bonded to."], "notes_on_the_results": {"notes": ["Its volume ends 5% smaller than in the measured structure from which it began. The calculation leaves out thermal and zero-point expansion.", "The strongest bonds, judged by their lengths, form separate C₉H₁₄O₂N₂S groups, and the shortest contact between those is H–O at 1.91 Å. Between atoms other than H it is O–N at 2.91 Å.", "No moments survive from a start with parallel spins.", "The band gap is indirect, from the zone-boundary point k = (0.5, 0.5, 0) to the zone-boundary point k = (0.5, 0, 0.5). The least direct gap lies at the zone-boundary point k = (0.5, 0, 0.5). Here k is in the reciprocal axes of the conventional cell."]}, "run_times": {"relaxation_and_ground_state": ["The learned potential PET-MAD, first guess at the structure, which DFT may not use (56 atoms): 27 s on 4 vCPUs (Intel Xeon).", "r²SCAN+rVV10 single point (56 atoms, 18 k-points, spin-polarised): 15 s on 16 vCPUs (Intel Xeon).", "r²SCAN+rVV10 relaxation, 3 runs (56 atoms): from 6 s (18 k-points, 2 steps) to 34 s (18 k-points, 15 steps) on 16 vCPUs (AMD EPYC), summing to 64 s.", "r²SCAN+rVV10 single point with band energies, 3 runs (56 atoms, 18 k-points): from 8 s (bands at 15 k-points) to 17 s (bands at 94 k-points) on 16 vCPUs (AMD EPYC), summing to 34 s.", "Together these used 32 vCPU-minutes."]}}